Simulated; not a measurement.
{"formula": "SrZnGa", "space_group": "C2/m", "property": "relaxed structure and formation energy", "method": {"name": "r²SCAN", "program": "dft", "known_error": "On alloys and other crystals with few anions or none in our tests, it missed measured formation enthalpies by 0.05 eV per atom and volumes by 1.5% on average. Its competing phases and elements may have used any of our builds. Put on one zero, their energies agreed within 0.13 meV per atom in nine of ten, but about one magnetic run in fifty ended in another state."}, "notes": ["A learned potential took the relaxation's first steps, and DFT finished it. No distortion of lower symmetry was looked for, except any that an order of spins or orbitals brings, so the crystal may be unstable against one.", "The hull is built from a list of measured and predicted phases of these elements, in the same method. Most of those were relaxed by a learned potential and then loosely by DFT, which in a few left the potential's cell as it was.", "The states at the Fermi level are averaged over about 0.1 eV.", "The formation energy is relative to fcc Sr (ferromagnetic in r²SCAN, unlike the real metal; the moments lower that metal by about 8 meV per Sr atom), hcp Zn and α-Ga."], "structure": {"cell": {"a": 10.944, "b": 4.619, "c": 7.742, "beta": 133.83}, "sites": [["Sr", "4i", 0.0428, 0, 0.2985], ["Zn", "4i", 0.3281, 0, 0.2669], ["Ga", "4i", 0.3399, 0, 0.895]], "relaxed_in": "r²SCAN", "before_relaxation": {"source": "a calculated one from the Alexandria database", "space_group": "C2/m", "cell": {"a": 11.013, "b": 4.685, "c": 7.781, "beta": 133.78}, "sites": [["Sr", "4i", 0.0427, 0, 0.2973], ["Zn", "4i", 0.3312, 0, 0.2721], ["Ga", "4i", 0.339, 0, 0.8951]]}}, "values": {"formation_energy_eV_per_atom": -0.419, "energy_above_hull_meV_per_atom": 7, "cohesive_energy_eV_per_atom": 2.45, "band_gap_eV": 0.0, "states_at_fermi_level_per_eV_per_atom": 0.48, "unenhanced_sommerfeld_coefficient_mJ_per_K2_per_mol_of_atoms": 1.13, "density_g_per_cm3": 5.24, "volume_Å3_per_atom": 23.53, "magnetic_order": "none", "dimensions_of_bonding": 3, "is_polar": false, "nearest_neighbours_Å": {"Ga–Ga": 2.65, "Zn–Ga": 2.66, "Sr–Zn": 3.18}, "neighbours": {"Sr": "6 Zn at 3.18 to 3.47 Å, 6 Ga (2 at 3.23, 2 at 3.33 and 2 at 3.45 Å) and 4 Sr (1 at 3.83, 2 at 4.01 and 1 at 4.03 Å)", "Zn": "3 Ga (2 at 2.66 and 1 at 2.97 Å), 1 Zn at 2.89 Å and 6 Sr at 3.18 to 3.47 Å", "Ga": "1 Ga at 2.65 Å, 3 Zn (2 at 2.66 and 1 at 2.97 Å) and 6 Sr (2 at 3.23, 2 at 3.33 and 2 at 3.45 Å)"}, "lowest_mixture_of_other_formulas": [{"formula": "Sr2Zn3Ga", "space_group": "Cm", "share_of_atoms": 0.667, "formation_energy_eV_per_atom": -0.337, "structure_is_by_analogy": true}, {"formula": "SrGa2", "space_group": "P6/mmm", "share_of_atoms": 0.333, "formation_energy_eV_per_atom": -0.602, "structure_is_from": "the Materials Project"}], "energy_above_that_mixture_meV_per_atom": 6}, "notes_on_the_results": {"notes": ["The crystal lies 7 meV per atom above another structure of this formula, one from OQMD in space group Imm2. That structure has a formation energy of −0.426 eV per atom and 23.5 Å³ per atom, and is listed with 6 atoms in its primitive cell. On its own mesh of k-points, that structure's gap is zero in r²SCAN.", "No lower state came from starting with parallel or opposed spins."]}, "run_times": {"relaxation_and_ground_state": ["The learned potential PET-MAD, first guess at the structure, which DFT may not use (6 atoms): 14 s on 4 vCPUs (AMD EPYC).", "r²SCAN single point, 7 runs (6 atoms): from 11 s (256 k-points, light settings) to 50 s (256 k-points, spin-polarised, light settings) on 4 vCPUs (Intel Xeon), summing to 3.0 min.", "r²SCAN single point, 4 runs (12 atoms, 128 k-points, spin-polarised, light settings): 5 to 25 s each on 16 vCPUs, summing to 49 s.", "r²SCAN relaxation (6 atoms, 288 k-points, 6 steps): 7 s on 16 vCPUs (AMD EPYC).", "r²SCAN single point with band energies (6 atoms, 320 k-points, bands at 390 k-points): 6 s on 16 vCPUs (AMD EPYC).", "Together these used 29 vCPU-minutes."]}}